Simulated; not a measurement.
{"formula": "BaAgAu2Zn2", "space_group": "P-3m1", "property": "Bader charges", "method": {"name": "r²SCAN, with Bader's analysis of the density", "program": "our DFT code", "known_error": "In our tests on over 100 crystals, our DFT code's and VASP's mean charges of an element differed by 0.01 e in the median, and by about 0.3 e at most, in perchlorates, where our DFT code's match a calculation with all the electrons."}, "notes": ["A Bader charge is not an oxidation state: in a salt it's usually smaller, and in an alloy it also counts how the atoms share the space.", "Our own script averages the atoms' charges, and gives any maximum of the density on a bond between two like atoms of a non-metal or metalloid to those atoms.", "Electrons between the atoms, as in an electride, count as an atom's unless the density has a maximum there.", "The values leave out spin–orbit coupling."], "structure": {"cell": {"a": 4.518, "c": 7.496}, "sites": [["Ba", "1a", 0, 0, 0], ["Ag", "1b", 0, 0, 0.5], ["Au", "2d", "1/3", "2/3", 0.3016], ["Zn", "2d", "1/3", "2/3", 0.6607]], "relaxed_in": "r²SCAN", "starting_structure": "a calculated one from the Alexandria database"}, "values": {"mean_charges_e": {"Ba": 1.32, "Ag": -0.01, "Au": -0.99, "Zn": 0.33}, "mean_basin_volumes_Å3": {"Ba": 27.7, "Ag": 18.3, "Au": 27.7, "Zn": 15.6}}, "ground_state": {"method": "r²SCAN", "program": "our DFT code", "energy_above_hull_meV_per_atom": 21, "magnetic_order": "none"}, "run_times": {"this_property": ["Our DFT code, r²SCAN single point with Bader charges (6 atoms, 847 k-points): 16 s on 4 vCPUs (AMD EPYC)."]}}